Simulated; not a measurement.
{"formula": "LaMgBi3", "space_group": "Pbcm", "property": "orbital make-up of the electronic states", "method": {"name": "r²SCAN+rVV10, with Löwdin's projections of the states", "program": "our DFT code", "known_error": "In our tests on 61 crystals, our DFT code and VASP agreed within 0.05 eV on a centre and 1 point on a share nine times in ten, but another choice of orbitals often changes a share by 10 to 60% of itself, and typically moves a centre by 0.1 eV, or by 0.3 for an early metal's d and 0.7 for a metal's p."}, "notes": ["Our DFT code projects the states on free atoms' orbitals, made orthogonal by Löwdin's method, and our own script averages over energy, so counts and shares are approximate.", "A shell's centre is the mean energy of the middle 80% of its filled states, over all its element's atoms, and its marks are the means around their 10% and 90% points. Its count includes its share of the bonds, so a formally empty shell has one too.", "Energies are from the Fermi level, and states are counted down to −12 eV, or −17 for La 5d, Bi 6s and Bi 6p. A shell may have gaps between its marks, so its centre is a mean and needn't be a level. Weight in a distant band can pull a mark far out, and the centre too.", "Densities of states are of both spins, and are converged to about 5%, except beside narrow peaks and in dips. Those at the Fermi level are averaged over about 0.1 eV, so beside a steep edge they take in its tail.", "The rest of the states lies in shells that aren't named, such as most elements' outer s, or in no orbital, as between the atoms. Most metals' empty p shells aren't projected on, so their neighbours' counts and shares take in part of that weight.", "The d shell of La is wide enough to take in part of the neighbours' states, so its weight in the filled states and at the Fermi level can be too high.", "The f shell of La is empty in the free atom, so its count is mixed in from other states, and its weight in the filled states and at the Fermi level depends much on the projection.", "These states are calculated without spin–orbit coupling, which would split Bi 6p."], "values": {"filled_shells": {"La 5d": {"electrons_per_atom": 2.2, "centre_eV": null, "lower_mark_eV": null, "upper_mark_eV": -0.8}, "La 4f": {"electrons_per_atom": 0.2, "centre_eV": -1.52, "lower_mark_eV": -4.4, "upper_mark_eV": -0.2}, "Bi 6s": {"electrons_per_atom": 1.8, "centre_eV": -10.99, "lower_mark_eV": -12.2, "upper_mark_eV": -7.7}, "Bi 6p": {"electrons_per_atom": 3.6, "centre_eV": -2.63, "lower_mark_eV": -5.0, "upper_mark_eV": -0.9}}, "states_at_the_fermi_level_per_eV_per_atom": 0.46, "mean_states_per_eV_per_atom_in_ranges_from_the_fermi_level": {"−1.5 to 0 eV": 0.46, "−0.3 to 0 eV": 0.4, "0 to 0.3 eV": 0.48, "0 to 1.5 eV": 0.55}, "shares_at_the_fermi_level_percent": {"Bi 6p": 63, "La 5d": 19, "La 4f": 4, "Bi 6s": 4, "the rest": 10}, "states_at_the_fermi_level_per_eV_per_atom_of_its_element": {"La 5d": 0.43, "La 4f": 0.097, "Bi 6s": 0.029, "Bi 6p": 0.48}}, "structure": {"cell": {"a": 14.09, "b": 6.457, "c": 6.596}, "sites": [["La", "4d", 0.1823, 0.0039, 0.25], ["Mg", "4c", 0.6063, 0.25, 0], ["Bi", "4c", 0.998, 0.25, 0], ["Bi", "4d", 0.2497, 0.4998, 0.25], ["Bi", "4d", 0.4221, 0.1747, 0.25]], "relaxed_in": "r²SCAN+rVV10", "starting_structure": "a calculated one from the Alexandria database"}, "ground_state": {"method": "r²SCAN+rVV10", "program": "our DFT code", "energy_above_hull_meV_per_atom": 48, "magnetic_order": "none"}, "notes_on_the_results": {"notes": ["Part of La 5d lies far down, among the s bands, which pull its lower mark down to −8.6 eV, and can pull its centre too, which comes out at −2.55 eV, so neither is given as a value.", "Within 1.5 eV of the Fermi level the density of states, per eV and atom and averaged over about 0.1 eV, is highest (1.18) at the upper end of that range. Within 1.5 eV of the Fermi level it is lowest (0.17) at −0.55 eV."]}, "run_times": {"this_property": ["Our DFT code, r²SCAN+rVV10 single point with density of states (20 atoms, 108 k-points, 500-point k-mesh for the density of states): 3.5 min on 16 vCPUs (Intel Xeon)."]}}